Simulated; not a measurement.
{"formula": "Na3CeBr6", "space_group": "C2", "property": "relaxed structure and formation energy", "method": {"name": "r²SCAN+U (U = 1 eV on Ce)", "program": "dft", "known_error": "On oxides and halides of Ce and uranium in our tests, it missed measured formation enthalpies by 0.04 eV per atom on average."}, "notes": ["A learned potential took the relaxation's first steps, and DFT finished it. No distortion of lower symmetry was looked for, except any that an order of spins or orbitals brings, so the crystal may be unstable against one.", "The hull is built from a list of measured and predicted phases of these elements, in the same method. Most of those were relaxed by a learned potential and then loosely by DFT, which in a few left the potential's cell as it was.", "The energies of the metals with a U, and of O₂, F₂ and Cl₂, each have a shift that is fitted to measured formation enthalpies.", "A label such as Na1 counts that element's sites, in the structure's order.", "The formation energy is relative to bcc Na, Ce's fitted energy and solid Br₂.", "The electrons with a U may settle in several states, and this is the lowest that a search found in this cell. The moment on Ce is the spin alone, without the orbital moment, which opposes the spin and is usually larger.", "In our tests on UO₂, CeO₂ and CeF₃, the gap in r²SCAN+U was about 1 to 3 eV too narrow (against the measured gaps in Chen and Kaltsoyannis, J. Phys. Chem. C 126, 11426, 2022; Lukens et al., Chemical Science, 2023; and Itoh et al., Journal of Luminescence, 2009).", "r²SCAN+U can choose the wrong magnetic order, or give one to a crystal that really has none."], "caution": "Some of these results are doubtful; see the notes after them.", "structure": {"cell": {"a": 7.451, "b": 12.82, "c": 7.299, "beta": 110.41}, "sites": [["Na", "2a", 0, 0, 0], ["Na", "2a", 0, 0.3315, 0], ["Na", "2b", 0, 0.8365, 0.5], ["Ce", "2a", 0, 0.6621, 0], ["Br", "4c", 0.2347, 0.8276, 0.2427], ["Br", "4c", 0.2438, 0.6703, 0.7616], ["Br", "4c", 0.2488, 0.4973, 0.2344]], "relaxed_in": "r²SCAN+U (U = 1 eV on Ce)", "before_relaxation": {"source": "a calculated one, made by putting other elements into a structure from the Materials Project or the Crystallography Open Database and relaxing it with the learned potential PET-OMat", "space_group": "C2", "cell": {"a": 7.52, "b": 12.895, "c": 7.458, "beta": 110}, "sites": [["Na", "2a", 0, 0, 0], ["Na", "2a", 0, 0.3306, 0], ["Na", "2b", 0, 0.836, 0.5], ["Ce", "2a", 0, 0.6616, 0], ["Br", "4c", 0.2292, 0.8251, 0.2401], ["Br", "4c", 0.2422, 0.6703, 0.7663], ["Br", "4c", 0.2462, 0.4974, 0.2289]]}}, "values": {"formation_energy_eV_per_atom": -1.965, "energy_above_hull_meV_per_atom": 18, "band_gap_eV": 2.15, "gap_is_direct": true, "least_direct_gap_eV": 2.15, "density_g_per_cm3": 3.5, "volume_Å3_per_atom": 32.67, "magnetic_order": "ferromagnetic", "kind_of_order_is_decided_in_this_method": false, "net_moment_μB_per_formula_unit": 1.0, "dimensions_of_bonding": 3, "is_polar": true, "nearest_neighbours_Å": {"Ce–Br": 2.92, "Na–Br": 2.94}, "neighbours": {"Na1, Na2 and Na3": "6 Br at 2.94 to 3.08 Å [NaBr₆ octahedron, angles 85 to 94°]", "Ce": "6 Br (4 at 2.92 and 2 at 2.93 Å) [CeBr₆ octahedron, angles 87 to 94°]", "Br1, Br2 and Br3": "1 Ce at 2.92 to 2.93 Å and 3 Na at 2.94 to 3.08 Å"}, "lowest_mixture_of_other_formulas": [{"formula": "NaBr", "space_group": "Fm-3m", "share_of_atoms": 0.6, "formation_energy_eV_per_atom": -1.807, "structure_is_from": "the Materials Project"}, {"formula": "CeBr3", "space_group": "P6_3/m", "share_of_atoms": 0.4, "formation_energy_eV_per_atom": -2.246, "structure_is_from": "the Materials Project"}], "energy_above_that_mixture_meV_per_atom": 18}, "notes_on_the_results": {"notes": ["Through their 6 Br, Na1 and Na2 each share edges with 5 Na and 3 Ce, and corners with 2 Na (Na–Br–Na 175 to 176°). Through its 6 Br, Na3 shares edges with 4 Na and 2 Ce, and corners with 4 Na (Na–Br–Na 175 to 176°) and 2 Ce. Through its 6 Br, Ce shares edges with 8 Na, and corners with 2 Na.", "Another structure of this formula, one built by analogy with a form of Na₃GdBr₆, in space group R3, lies 1 meV per atom below the crystal, which counts as a tie, and its volume is about 2% smaller.", "The magnetic order is undecided, since the lowest states are too close to rank with confidence. The spins lie 7.3 Å or more apart and hardly couple, so they would be paramagnetic at all but the lowest temperatures.", "Occupations of the f shells' natural orbitals, out of 1 for each spin, with U = 1 eV on Ce: Ce, majority 1.00, 0.04, 0.03 × 2, 0.01 × 3 and minority 0.02 × 3, 0.01 × 3, 0.00.", "The band gap is direct, at the zone-boundary point k = (0, 1, 0.5). Both edges of the gap belong to the majority spin. The valence bands are as high at the zone-boundary point k = (0, 1, 0), to within 0.01 eV. Here k is in the reciprocal axes of the conventional cell."]}, "run_times": {"relaxation_and_ground_state": ["r²SCAN+U single point, 13 runs: from 28 s (10 atoms, 3×3×3 k-mesh, spin-polarised, light settings) to 69 s (10 atoms, 30 k-points, spin-polarised) on 4 vCPUs, summing to 9.2 min.", "r²SCAN+U single point, 5 runs (spin-polarised): from 13 s (20 atoms, 12 k-points, light settings) to 39 s (10 atoms, 120 k-points) on 16 vCPUs (AMD EPYC), summing to 2.1 min.", "r²SCAN+U search for the lowest filling of the orbitals, 2 runs (10 atoms, 8 k-points, spin-polarised, light settings): 18 to 33 s each on 4 vCPUs.", "r²SCAN+U relaxation (10 atoms, 30 k-points, spin-polarised, 5 steps): 47 s on 16 vCPUs (AMD EPYC).", "r²SCAN+U single point with band energies, 2 runs (10 atoms, 120 k-points, spin-polarised): 46 s (bands at 72 k-points) and 52 s (bands at 78 k-points) on 16 vCPUs (AMD EPYC).", "Together these used 1.9 vCPU-hours."]}}